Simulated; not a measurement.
{"formula": "AgI", "space_group": "F-43m", "property": "the electronic and static permittivities, Born charges and optical vibrations at Γ", "method": {"name": "the dielectric response, starting from the crystal as relaxed in HSEsol", "program": "our DFT code", "run_in": "HSEsol", "as_run": ["Our DFT code calculated the response to a field and the vibrations at Γ by perturbation theory in HSEsol, for the relaxed crystal."], "by_quantity": ["birefringence: HSEsol, of the electrons alone, at long wavelengths; in size", "refractive index: HSEsol, of the electrons alone, at long wavelengths"], "in_general": "Perturbation theory gives the electronic permittivity and, except in most magnets, the Born charges. Where it can't take the ground state's functional, another stands in. Harmonic vibrations give the ions' part. Against measurements, r²SCAN's electronic permittivity was typically 5% off (HSE06's 2%), at worst 31% high or 66% low, and the top frequency 3%. Across 120 crystals, r²SCAN's static permittivity was typically 4% off below 20, and 21% above. Our DFT code gives the electrons' response and force constants. A repeat uses VASP. Our own scripts take slopes where runs give only forces or Berry phases, impose symmetry and sum rules, find the modes, and apply Gonze and Lee's formulas."}, "notes": ["Our DFT code calculated the response to a field and the vibrations at Γ by perturbation theory in HSEsol, for the relaxed crystal."], "structure": {"cell": {"a": 6.495}, "sites": [["Ag", "4a", 0, 0, 0], ["I", "4c", 0.25, 0.25, 0.25]], "relaxed_in": "HSEsol", "starting_structure": "a measured one from the Crystallography Open Database"}, "values": {"electronic_permittivity": 4.54, "static_permittivity": 6.2, "refractive_index": 2.13, "birefringence": 0, "lowest_optical_vibration_at_Γ_in_cm⁻¹": 103, "highest_vibration_at_Γ_without_the_longitudinal_shift_in_cm⁻¹": 103, "highest_vibration_at_Γ_with_the_longitudinal_shift_in_cm⁻¹": 121}, "notes_on_the_results": {"notes": ["Electronic permittivity ε∞, with the ions held: 4.54. Well below the gap and above the vibrations, the mean gives a refractive index of 2.130.", "Born charges in e, as means over directions: Ag +1.20, I −1.20.", "Static permittivity, with the ions free and the cell held: 6.19. The ions' part comes from the vibration at 103 cm⁻¹, whose kinetic energy is 54% Ag and 46% I.", "Optical vibrations at Γ, without the longitudinal shift, in cm⁻¹: 103* (×3). Those marked * are infrared-active. With the field that a long polar wave brings, the highest frequency in any direction is 121 cm⁻¹."]}, "run_times": {"this_calculation": ["Our DFT code, HSEsol DFPT Γ-point phonons with their ground state (2 atoms, 6×6×6 k-mesh): 33 s on 16 vCPUs (AMD EPYC).", "Our DFT code, HSEsol single point (2 atoms, 4×4×4 k-mesh): 6 s on 16 vCPUs (AMD EPYC).", "Our DFT code, HSEsol DFPT permittivity and Born charges with their ground state (2 atoms, 4×4×4 k-mesh, 4×4×4 k-mesh for the field's response in a reduced basis, 3×3×3 k-mesh for the exact exchange in that response): 32 s on 16 vCPUs (AMD EPYC).", "Together these used 19 vCPU-minutes."]}}